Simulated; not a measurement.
{"formula": "Zn2SnS4", "space_group": "I-42m", "property": "effective masses", "method": {"name": "r²SCAN without spin–orbit coupling or phonons, as the bare bands' conductivity masses, averaged over each edge's carriers at 300 K", "program": "The DFT code and BoltzTraP2 26.3.1", "known_error": "In our tests against HSE06 with spin–orbit coupling, r²SCAN's mean masses were 8% off for the electrons of 12 semiconductors and 13% off for the holes of nine, which were mostly too light."}, "notes": ["A carrier's mass is the harmonic mean over directions.", "The distance to the next band is the least at one k-point, among the states within 0.1 eV of the edge.", "The remaining notes are on the crystal's structure and ground state.", "The gap in r²SCAN is typically 20 to 30% too narrow, by our tests."], "structure": {"cell": {"a": 5.428, "c": 10.711}, "sites": [["Zn", "4d", 0, 0.5, 0.25], ["Sn", "2a", 0, 0, 0], ["S", "8i", 0.2385, 0.2385, 0.3752]], "relaxed_in": "r²SCAN", "starting_structure": "a calculated one, made by putting other elements into a structure from the Materials Project or the Crystallography Open Database and relaxing it with the learned potential PET-OMat"}, "values": {"electron_mass_mₑ": 0.3, "electron_masses_by_direction_mₑ": {"in the ab plane": 0.29, "along c": 0.35}, "electron_density_of_states_mass_mₑ": 0.29, "effective_density_of_conduction_states_at_300_K_per_cm3": 3.9e+18, "conduction_bottom_at": "Γ", "distance_to_the_next_conduction_band_eV": 1.32, "hole_mass_mₑ": 0.98, "hole_density_of_states_mass_mₑ": 1.7, "effective_density_of_valence_states_at_300_K_per_cm3": 5.4e+19, "valence_top_at": "Γ", "distance_to_the_next_valence_band_eV": 0.0}, "ground_state": {"method": "r²SCAN", "program": "dft", "energy_above_hull_meV_per_atom": 42, "magnetic_order": "none"}, "run_times": {"this_property": ["r²SCAN single point with band energies, 3 runs (7 atoms, 75 k-points): from 9 s (bands at 46 k-points) to 22 s (bands at 178 k-points) on 4 vCPUs (AMD EPYC), summing to 45 s.", "r²SCAN single point with band energies, 3 runs (7 atoms, 75 k-points): from 8 s (bands at 320 k-points) to 11 s (bands at 257 k-points) on 16 vCPUs (AMD EPYC), summing to 29 s.", "BoltzTraP2, band interpolation and Boltzmann transport (7 atoms, 4 bands, 542 irreducible k-points): 21 s on 4 vCPUs (Intel Xeon).", "Together these used 12 vCPU-minutes."]}}